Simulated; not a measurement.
{"film": "amorphous In–Ga oxide (In:Ga = 2:1)", "defect": "one added Cl", "series": "Added Cl atoms in amorphous In–Ga oxide (In:Ga = 2:1), from site to site", "method": "Plane-wave PAW DFT in our DFT code, at the one k-point (¼, ¼, ¼) and at the film's own fixed lattice. r²SCAN found the structures, with the middle of a smooth cutoff at 330 eV in the searches and then at 540 eV. HSE06, DD-PBE0 and HISS are single points at those structures, at 510 eV. DD-PBE0 has 1/ε∞ = 0.259 of exact exchange, by the film's calculated ε∞, and HISS is a double range-separated hybrid. An even number of electrons was relaxed without spin, and then tested for a lower magnetic state in r²SCAN, but not in the hybrids. \"HSE06, relaxed\" is no single point, but has each structure converged again in HSE06. At each charge DFT relaxed starting structures about the site. Where a first round of those gave a form of the wanted sort, with an even number of electrons, a learned potential proposed more. The lowest form of that sort was taken, which needn't be the lowest in the cell. Where hops were searched, it then settled, step by step, into any lower minimum that it reaches with its charge kept, either over less than 0.2 eV or, if that minimum is no hop away, by a way no higher than its lowest hop. The film wasn't annealed about it. Only the ion Cl⁻ was searched, between the film's atoms or in the place of an O that it pushes out. The first starts lay within about 3.5 Å of the chosen O, and were followed wherever they relaxed to. A formation energy has the Fermi level at the same method's conduction edge, counts Cl from ½Cl₂ at rest, and has Kumagai and Oba's correction for a charge's images. The edges are from a 2×2×2 mesh through Γ. Electrons that spread over more than a quarter of the atoms are the band's, and give no value. Atoms' charges and spins, lengths and harmonic wavenumbers are r²SCAN's, the last with all but the defect's own atoms held. A free energy adds the ideal gases, those atoms' modes and an O₂'s spin states, less the chosen O's three modes for each O of the film that those atoms include or replace, and no other change in the film's vibrations or edges. To see whether the glass itself had relaxed, each of r²SCAN's forms was undone and relaxed, which can miss a gain. A form one hop away wasn't, and may include one. It's the end of a hop that was recorded, and others may end lower. In, Ga and Zn count as bonded to O, F or N within 2.65, 2.35 and 2.5 Å, and to Cl within 0.35 more. Two anions are bonded within 2.1 Å, or 2.3 with Cl. A metal's count of O leaves out an added O₂. Its bond to O is broken or made if it passes that length by 0.15 Å on both sides. Coordinates are in Å from the middle of the defect's anions, or from the O that has most of a lone hole, as are a form's distances to the chosen site and to other forms. The film's change leaves out any atom that is added or taken out, with its bonds.", "film's_making": "The film is modelled by 8 cubic, periodic and stoichiometric cells of 180 atoms, with no surface and no hydrogen of their own. A learned potential cooled each from a melt, at 10 K/ps from 1,900 to 700 K, at no pressure. r²SCAN relaxed the cells to zero pressure, though a cube keeps a shear stress of about 1 GPa, and aged them: it put a vacancy (neutral, and +2) or a proton at each O, or a hydride beside each metal atom, relaxed, undid that and relaxed again, and kept any form that was over 0.04 eV lower with no O–O or metal–metal bond. A wider search can still find lower ones. A sputtered or ALD film isn't made so, and its structure may differ.", "known_errors": "At 30 sites of ten such defects in three compositions, r²SCAN's search was repeated with up to twice the starts and other random shakes. Of their 55 forms, 51 kept their energy within 0.05 eV. The other four differed by 0.3 to 0.5 eV (20 to 35% of r²SCAN's mean gap), two each way, so a search can miss a lower form. In cells four times as large, relaxed again in r²SCAN at the lower cutoff and with no new search, 55 formation energies moved by 0.13 eV, and 39 levels by 0.12 (root mean squares; both about 9% of that gap). Those of charged added O, of two holes and of two trapped electrons moved by up to 0.5. At the same structures, 16 r²SCAN levels differed in VASP by 0.04 eV, and 47 formation energies by 0.08 (root mean squares; 3 and 6% of that gap).", "lab_check": "No energy or level of this defect in an amorphous film was compared with a measurement, so those and their trends with composition are unchecked. In crystals, the enthalpies of making ZnCl₂, GaCl₃ and InCl₃ from their metals' oxides and Cl₂, with O₂ given off, were compared with measured ones, at 298 K and with r²SCAN's harmonic modes. HSE06's were 0.06 eV off for each Cl (a root mean square; 25% of these small enthalpies), within our bar of 0.2 eV, r²SCAN's 28%, DD-PBE0's 24% and HISS's 9%. HSE06's changes between metals were off by 12% of the measured changes, within our bar of 50%. None has dispersion, which would lower these open crystals, so errors may cancel there. HSE06's gap of amorphous InGaZnO₄ is 21% under measured ones, and DD-PBE0's and HISS's are 8 to 9% over.", "cell": {"atoms": "In48 Ga24 O108", "side_Å": 13.19, "film's_density_g/cm³": 6.44}, "site": "cell 4, site 80, an O that was chosen at random, apart from its cell's others", "cell's_gap_eV": {"r²SCAN": 1.5, "HSE06": 2.51, "DD-PBE0": 3.29, "HISS": 3.47, "HSE06, relaxed": 2.59}, "calculated_static_permittivity_in_the_correction": 14.8, "charges": [{"charge": "−1", "starting_structures": "45", "it_is": "a chloride ion", "its_anions": [{"atom": "Cl", "its_metals_(and_how_many_O_each_has)": "Ga at 2.51 Å (4 O), In at 2.53 Å (4 O)", "Bader_charge_e": -0.66}], "from_the_chosen_site_Å": 5.9, "film's_change": {"furthest_move": "In by 0.95 Å", "move_over_0.5_Å": "2 In, 1 O and 1 Ga", "bonds_broken": "2 In–O and 2 Ga–O", "bonds_made": "2 In–O and 1 Ga–O"}, "atoms_within_3.5_Å_xyz": "Cl 0.00 0.00 0.00; Ga -2.24 1.05 -0.38; In -1.04 -2.25 -0.49; O 2.47 -0.34 -1.35; O -1.09 -2.12 1.61; O -2.62 -0.78 -0.94; O -1.16 2.42 -1.12; Ga 0.75 2.53 -1.27; O 2.06 0.30 2.07; O 1.23 2.60 0.61; In 2.88 0.95 0.32; In 0.54 1.68 2.49; O -2.74 0.89 1.37; O 0.75 1.47 -2.82", "its_own_atoms'_wavenumbers_cm⁻¹": [283, 215, 139], "formation_energy_eV": {"r²SCAN": -0.71, "HSE06": -0.66, "DD-PBE0": -1.04, "HISS": -1.36, "HSE06, relaxed": -0.7}, "of_which_the_images'_correction_in_r²SCAN_eV": 0.12, "to_add_for_a_free_energy_eV": {"against": "1 bar of Cl₂", "100 °C": 0.35}}], "notes": ["At charge −1, this is the form into which it settled while its hops were searched, 0.23 eV under the first search's lowest in r²SCAN."], "note_on_the_runs": "A run of rough relaxations has up to four, with the time of all and the steps of the longest.", "run_times": ["rough r²SCAN relaxations of a search, in our DFT code, 16 runs (180 to 181 atoms): 72 to 2,352 s each on 4 vCPUs (AMD EPYC, Intel Xeon).", "relaxations with a learned potential, and not DFT (181 atoms): 9 s on one shared H100.", "r²SCAN relaxation and single point, in our DFT code, 4 runs (180 to 181 atoms): 331 to 690 s each on 8 vCPUs (AMD EPYC 9755, Intel Xeon).", "single points in HSE06, DD-PBE0, HISS, with the search for lower states, in our DFT code (181 atoms): 1,424 s on 16 vCPUs (AMD EPYC).", "HSE06 relaxation and single point, in our DFT code (181 atoms): 902 s on 16 vCPUs (AMD EPYC).", "r²SCAN force constants by finite differences, in our DFT code, 3 runs (180 to 181 atoms): 190 to 425 s each on 8 vCPUs (AMD EPYC, AMD EPYC 9755).", "the molecule Cl₂ in each method, with its modes, in our DFT code (2 atoms): 129 s on 8 vCPUs (AMD EPYC).", "single points in HSE06, DD-PBE0, HISS, with the search for lower states, in our DFT code (181 atoms): 52 s on one H100.", "HSE06 relaxation and single point, in our DFT code (181 atoms): 22 s on one H100.", "rough r²SCAN relaxations of a search, in our DFT code (180 atoms): 8 s on one H200.", "r²SCAN relaxation and single point, in our DFT code (180 atoms): 13 s on one H200.", "single points in HSE06, DD-PBE0, HISS, with the search for lower states, in our DFT code (180 atoms): 53 s on one H200.", "HSE06 relaxation and single point, in our DFT code (180 atoms): 27 s on one H200.", "single points in r²SCAN, HSE06, DD-PBE0, HISS, with the search for lower states, in our DFT code (180 atoms): 131 s on one H200.", "single points in HSE06, with the search for lower states, in our DFT code (180 atoms): 43 s on one H200."]}